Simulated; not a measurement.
{"formula": "Zn2TeS", "space_group": "Cm", "property": "point defect", "of": {"defect": "S vacancy", "site": ["S", "2a", 0.921, 0, 0.275]}, "method": {"name": "HSE06 supercell at one k-point, with the atoms held where r²SCAN left them after a search in PBEsol, and corrected for its size", "program": "VASP 6.6.1, with our DFT code for the band gap and the permittivities, and pydefect 0.10.1 for the correction", "known_error": "Seven anion vacancies' levels were 0.5 eV from measured ones on average."}, "notes": ["Only the nearest neighbours are listed, so longer bonds may be left out.", "The remaining notes are on the crystal's structure and ground state.", "The gap in r²SCAN is typically 20 to 30% too narrow, by our tests."], "values": {"host_band_gap_eV": 2.1, "stable_charges": [2, 0, -2], "transition_levels": [{"charges": "+2/0", "above_valence_band_eV": 0.93, "below_conduction_band_eV": 1.17}, {"charges": "0/-2", "above_valence_band_eV": 1.62, "below_conduction_band_eV": 0.48}]}, "structure": {"cell": {"a": 13.464, "b": 4.078, "c": 7.037, "beta": 100.39}, "sites": [["Zn", "2a", 0, 0, 0], ["Zn", "2a", 0.2278, 0, 0.748], ["Zn", "2a", 0.4718, 0, 0.4433], ["Zn", "2a", 0.7437, 0, 0.2031], ["Te", "2a", 0.4256, 0, 0.7915], ["Te", "2a", 0.6692, 0, 0.5256], ["S", "2a", 0.1784, 0, 0.0482], ["S", "2a", 0.921, 0, 0.275]], "relaxed_in": "r²SCAN", "starting_structure": "a calculated one from the Alexandria database"}, "ground_state": {"method": "r²SCAN", "program": "our DFT code", "energy_above_hull_meV_per_atom": 50, "magnetic_order": "none"}, "notes_on_the_results": {"notes": ["Charges from +2 to −4 were calculated, in a supercell of 48 atoms whose images lie 10.7 Å apart. There, at one mean-value k-point, away from Γ, VASP relaxed 20 defect structures with PBEsol, and then, with r²SCAN, the best at each charge that the defect held. A relaxation stops, often at its first step in the second functional, once it is predicted to gain under 4 meV more in the first or 8 meV in the second, and that gain is counted. One that runs out of steps may have up to 50 meV left. The size correction (after Kumagai and Oba) uses a static permittivity of 9.8 to 10.2 by axis. Of two sites it is on the one that is lowest at a charge of +2, by 0.11 eV in PBEsol. Its other charges were started only there, and on another site its levels may differ.", "VASP then ran HSE06 on five of the defect's structures and on the perfect cell, with the atoms held. Those are the states that were stable in r²SCAN or might become so, and the hybrid hasn't tested any other charge. The valence-band top is the perfect cell's highest level, moved by r²SCAN's step from its k-point to the true top, and the gap of 2.1 eV is HSE06's by our DFT code. These values leave out spin–orbit coupling, which narrows the ground state's gap by 0.10 eV.", "As the Fermi level rises through the gap, the defect's charge goes from +2 to 0, then −2. (+2/0) lies 0.93 eV above the valence-band top and 1.17 eV below the conduction-band bottom. It takes more than one electron at once (negative U), and there the charge +1 lies 0.48 eV higher. (0/−2) lies 1.62 eV above the valence-band top and 0.48 eV below the conduction-band bottom. It takes more than one electron at once (negative U), and there the charge −1 lies 0.12 eV higher.", "Counting from the valence-band top, the study from r²SCAN's energies, in the same gap, has (+2/0) at 0.86 eV; (0/−2) at 1.48 eV.", "At a charge of +2, its 4 nearest Zn (at first 2.35 to 2.39 Å away) move about 0.7 Å outwards. At a charge of 0, its 4 nearest Zn (at first 2.35 to 2.39 Å away) move by up to 0.8 Å outwards and 0.6 Å inwards. At a charge of −2, one Zn atom nearby moves 1.2 Å, and then has 1 Zn at 2.39 Å, 1 S at 2.48 Å and 1 Te at 2.75 Å, while one other Zn atom moves 0.9 Å towards the site."]}, "run_times": {"this_property": ["Our DFT code, r²SCAN single point (8 atoms, 60 k-points): 5 s on 4 vCPUs (Intel Xeon 6975P-C).", "Our DFT code, HSE06 single point with band energies (8 atoms, 64 k-points, bands at 1 k-point): 79 s on 16 vCPUs (AMD EPYC).", "Our DFT code, r²SCAN single point with band energies (8 atoms, 96 k-points, bands at 4 k-points): 18 s on 4 vCPUs (Intel Xeon Platinum 8488C).", "Our DFT code, r²SCAN DFPT Γ-point phonons, permittivity and Born charges with their ground state (8 atoms, 80 k-points, 640-point k-mesh for the density and further k-points of its own for the field's response): 95 s on 16 vCPUs (AMD EPYC).", "pydefect, finite-size charge corrections, 32 runs: 2 to 4 s each on 4 vCPUs, summing to 75 s.", "Its runs, timed or not, include those on the perfect crystal, and the semilocal search for the defect's structures."]}}